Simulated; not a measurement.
{"formula": "NaGa4", "space_group": "I4/mmm", "property": "electric field gradients and quadrupole couplings", "method": {"name": "r²SCAN", "program": "dft", "known_error": "In our tests on 74 crystals, 83 quadrupole couplings of various elements lay typically 10% from the measured ones, and within 25% four times in five, though small ones can be far off."}, "notes": ["The gradients are for atoms at rest. Vzz is the tensor's principal value of largest size. A coupling is the size of eQVzz/h, for the isotope's tabulated quadrupole moment Q (Stone, IAEA, INDC(NDS)-0833, 2021). A site's number counts its element's sites in the structure's order."], "caution": "Some of these results are doubtful; see the notes after them.", "values": {"sites": {"Na": {"Vzz_1e21_V_per_m2": 0.24, "asymmetry": 0.0, "isotope": "23Na", "quadrupole_coupling_size_MHz": 0.604, "highest_NQR_line_MHz": 0.302}, "Ga1": {"Vzz_1e21_V_per_m2": -5.24, "asymmetry": 0.0, "Vzz_axis": "along c", "isotope": "69Ga", "quadrupole_coupling_size_MHz": 21.7, "highest_NQR_line_MHz": 10.8}, "Ga2": {"Vzz_1e21_V_per_m2": -5.81, "asymmetry": 0.0, "Vzz_axis": "along c (towards a neighbouring Ga)", "isotope": "69Ga", "quadrupole_coupling_size_MHz": 24.0, "highest_NQR_line_MHz": 12.0}}}, "structure": {"cell": {"a": 4.193, "c": 11.146}, "sites": [["Na", "2a", 0, 0, 0], ["Ga", "4d", 0, 0.5, 0.25], ["Ga", "4e", 0, 0, 0.3892]], "relaxed_in": "r²SCAN", "starting_structure": "a measured one from the Crystallography Open Database"}, "ground_state": {"method": "r²SCAN", "program": "dft", "energy_above_hull_meV_per_atom": 0, "magnetic_order": "none"}, "notes_on_the_results": {"notes": ["By Löwdin's projections, Ga1's p orbital along the axis of Vzz holds 0.79 electrons, and the two across it 0.62 each on average; Ga2's p orbital along the axis of Vzz holds 0.82 electrons, and the two across it 0.74 each on average. These counts move charge from anions to cations, so they compare only between sites with like neighbours, and to about 0.03 electron. In our tests an imbalance of under 0.2 electron followed the gradient poorly.", "At Na, a coarser mesh of k-points may change the gradient by up to a quarter, or by 0.04 × 10²¹ V/m² where it is small."]}, "run_times": {"this_property": ["r²SCAN single point with electric field gradients, 2 runs (5 atoms): 13 s (1,944 k-points) and 20 s (4,000 k-points) on 4 vCPUs (AMD EPYC).", "r²SCAN single point (5 atoms, 864 k-points): 6 s on 4 vCPUs (AMD EPYC).", "Together these used 2.6 vCPU-minutes."]}}